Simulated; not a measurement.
{"formula": "Bi2SbTe3", "space_group": "P-3m1", "property": "plasma frequency and Fermi velocity", "method": {"name": "r²SCAN+rVV10", "program": "The DFT code and BoltzTraP2 26.3.1", "known_error": "In our tests on 28 metals, its plasma frequencies missed the measured ones by 13% in the median and were mostly too high, most of all in the magnets Fe and FeSn, at 1.7 and 2.6 times the measured."}, "caution": "Some of these results are doubtful; see the notes after them.", "structure": {"cell": {"a": 4.382, "c": 24.654}, "sites": [["Bi", "2c", 0, 0, 0.1299], ["Bi", "2d", "1/3", "2/3", 0.2955], ["Sb", "2d", "1/3", "2/3", 0.5304], ["Te", "2c", 0, 0, 0.3656], ["Te", "2d", "1/3", "2/3", 0.0603], ["Te", "2d", "1/3", "2/3", 0.7871]], "relaxed_in": "r²SCAN+rVV10", "starting_structure": "a calculated one from the Open Quantum Materials Database"}, "values": {"plasma_frequency_eV": null, "rms_fermi_velocity_1e5_m_per_s": null, "resistivity_times_mean_free_path_1e-16_ohm_m2": null}, "ground_state": {"method": "r²SCAN+rVV10", "program": "dft", "energy_above_hull_meV_per_atom": 7, "magnetic_order": "none"}, "notes_on_the_results": {"notes": ["BoltzTraP2 interpolated the bands from 8422 irreducible k-points. The sums over the Fermi surface are at 300 K, without spin–orbit coupling. The plasma frequency is Drude's, unscreened. All electrons are taken to have one mean free path λ, which isn't calculated. Correlations that make electrons heavier are left out. The figures below failed a check, so they are only a guide, and aren't given as values.", "The plasma frequency is 0.32 eV in the ab plane and 0.14 along c, with a root mean square of 0.27. The root-mean-square velocity is 2.79 × 10⁵ m/s.", "The resistivity times λ is 1600 × 10⁻¹⁶ Ω m² in the ab plane and 5100 along c, with a harmonic mean of 2100. A product of over 999 isn't given as a value, since it is only rough, and the k-mesh's noise can make it far too low.", "With under 0.02 states per eV and atom at the Fermi level the sums are unsure, since the k-meshes may miss or misjudge such small pockets of carriers. The valence and conduction bands overlap by next to nothing, if at all, so the number of carriers depends strongly on the temperature.", "A plasma frequency under 0.2 eV may be mostly the k-mesh's noise.", "The remaining notes are on the crystal's structure and ground state.", "The ground state's bands, in r²SCAN+rVV10, touch or overlap only slightly, and that functional can close a real gap.", "Spin–orbit coupling takes the ground state's density of states at the Fermi level from 0.02 to 0.08 per eV per atom."]}, "run_times": {"this_property": ["r²SCAN+rVV10 single point with band energies, 20 runs (12 atoms, 98 k-points): from 9 s (bands at 27 k-points) to 1.7 min (bands at 1,404 k-points) on 16 vCPUs (AMD EPYC), summing to 17 min.", "BoltzTraP2, band interpolation and Boltzmann transport, 5 runs (12 atoms, 6 bands): from 2 s (27 irreducible k-points) to 9 s (1,117 irreducible k-points) on 4 vCPUs (AMD EPYC), summing to 19 s.", "BoltzTraP2, band interpolation and Boltzmann transport, 2 runs (12 atoms, 6 bands): 29 s (3,186 irreducible k-points) and 4.8 min (8,422 irreducible k-points) on 32 vCPUs.", "Together these used 7.3 vCPU-hours."]}}